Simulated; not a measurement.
{"formula": "CaMgCu17", "space_group": "R3m", "property": "orbital make-up of the electronic states", "method": {"name": "r²SCAN, with Löwdin's projections of the states", "program": "our DFT code", "known_error": "In our tests on 61 crystals, our DFT code and VASP agreed within 0.05 eV on a centre and 1 point on a share nine times in ten, but another choice of orbitals often changes a share by 10 to 60% of itself, and typically moves a centre by 0.1 eV, or by 0.3 for an early metal's d and 0.7 for a metal's p."}, "notes": ["Our DFT code projects the states on free atoms' orbitals, made orthogonal by Löwdin's method, and our own script averages over energy, so counts and shares are approximate.", "A shell's centre is the mean energy of the middle 80% of its filled states, over all its element's atoms, and its marks are the means around their 10% and 90% points. Its count includes its share of the bonds, so a formally empty shell has one too.", "Energies are from the Fermi level, and states are counted down to −12 eV. A shell may have gaps between its marks, so its centre is a mean and needn't be a level. Weight in a distant band can pull a mark far out, and the centre too.", "Densities of states are of both spins, and are converged to about 5%, except beside narrow peaks and in dips. Those at the Fermi level are averaged over about 0.1 eV, so beside a steep edge they take in its tail.", "The empty d shell of Ca is projected on for the shares, and not for the counts.", "The d shell of Ca is wide enough to take in part of the neighbours' states, so its weight at the Fermi level can be too high."], "caution": "Some of these results are doubtful; see the notes after them.", "values": {"filled_shells": {"Cu 3d": {"electrons_per_atom": 9.8, "centre_eV": -3.08, "lower_mark_eV": -4.5, "upper_mark_eV": -1.9}}, "states_at_the_fermi_level_per_eV_per_atom": 0.31, "mean_states_per_eV_per_atom_in_ranges_from_the_fermi_level": {"−1.5 to 0 eV": 0.33, "−0.3 to 0 eV": 0.3, "0 to 0.3 eV": 0.31, "0 to 1.5 eV": 0.34}, "shares_at_the_fermi_level_percent": {"Cu 3d": 26, "Ca 3d": 5, "the rest": 69}, "states_at_the_fermi_level_per_eV_per_atom_of_its_element": {"Ca 3d": 0.27, "Cu 3d": 0.093}}, "structure": {"cell": {"a": 8.393, "c": 12.291}, "sites": [["Ca", "3a", 0, 0, 0.0007], ["Mg", "3a", 0, 0, 0.3167], ["Cu", "3a", 0, 0, 0.5567], ["Cu", "3a", 0, 0, 0.7524], ["Cu", "9b", 0.1678, 0.8322, 0.4925], ["Cu", "9b", 0.1686, 0.8314, 0.8375], ["Cu", "9b", 0.1701, 0.8299, 0.1451], ["Cu", "18c", 0.0368, 0.3669, 0.3249]], "relaxed_in": "r²SCAN", "starting_structure": "a calculated one from the Alexandria database"}, "ground_state": {"method": "r²SCAN", "program": "our DFT code", "energy_above_hull_meV_per_atom": 41, "magnetic_order": "none"}, "notes_on_the_results": {"notes": ["Within 1.5 eV of the Fermi level the density of states, per eV and atom and averaged over about 0.1 eV, is highest (0.45) at the lower end of that range. Within 1.5 eV of the Fermi level it is lowest (0.29) at −0.05 eV.", "The rest of the states lies in shells that aren't named, such as most elements' outer s, or in no orbital, as between the atoms. At the Fermi level it is so large that the named shells are a poor description. Most metals' empty p shells aren't projected on, so their neighbours' counts and shares take in part of that weight."]}, "run_times": {"this_property": ["Our DFT code, r²SCAN single point with density of states, 2 runs (19 atoms, 6×6×6 k-mesh, 11×11×11 k-mesh for the density of states): 2.1 to 2.2 min each on 16 vCPUs (Intel Xeon).", "Of these, the runs added for the analysis of the shells (methods run: r²SCAN) used 35 vCPU-minutes.", "Of these, the runs added for the analysis of the Fermi level (methods run: r²SCAN) used 34 vCPU-minutes.", "A calculation may also rest on runs that weren't added for it."]}}